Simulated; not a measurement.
{"formula": "Ba8In8O19", "space_group": "Cm", "property": "point defect", "of": {"defect": "F on O's site", "site": ["O", "4b", 0.2832, 0.39, 0.2181]}, "method": {"name": "r²SCAN supercell at one k-point, searched from several starting structures in PBEsol, relaxed in VASP, given its energies by single points in our DFT code, corrected for its size, and set against HSE06's band edges", "program": "VASP 6.6.1 for the supercells' structures, with our DFT code for their energies, our DFT code for the band edges and the permittivity, and pydefect 0.10.1 for the correction", "known_error": "Twenty donors' levels were 0.15 eV from measured ones on average, but the seven deeper than 0.1 eV were 0.4 off and the worst 1.4; formation energies were 0.5 eV off for Schottky and Frenkel pairs, nearly all in halides, and a like calculation of neutral oxygen vacancies was 0.8 eV off. All those tests but the oxygen vacancies' had VASP's energies for the supercells, and not our DFT code's. The cells weren't relaxed again in our DFT code, which would usually change the energies only slightly."}, "notes": ["The remaining notes are on the crystal's structure and ground state.", "The gap of an oxide of Zn, Cd, In or tetravalent Sn in r²SCAN is often half the real one."], "caution": "Some of these results are doubtful; see the notes after them.", "values": {"host_band_gap_eV": 2.51, "stable_charges": [1, -1], "further_charges_may_be_stable": true, "transition_levels": [{"charges": "+1/-1", "above_valence_band_eV": 2.17, "below_conduction_band_eV": 0.35}], "formation_energy_with_fermi_level_at_valence_band_top_eV": {"+1": -1.02, "-1": 3.31}, "formation_energy_with_fermi_level_in_mid_gap_eV": 0.23, "growth_for_these_energies": {"favours_the_defect": "most", "chemical_potentials_from_elements_at_0_K_eV": {"F": -5.15, "O": -3.16}, "in_equilibrium_with": ["the phases into which the crystal would decompose, in its place", "solid BaIn₇ (structure by analogy)", "solid Ba₃In₂O₆ from the Materials Project", "solid BaIn₂O₄ from OQMD", "solid Ba₂InO₃F from the Materials Project"]}}, "structure": {"cell": {"a": 8.632, "b": 16.593, "c": 8.498, "beta": 91.66}, "sites": [["Ba", "4b", 0, 0.1372, 0], ["Ba", "4b", -0.0008, 0.36, 0.5024], ["Ba", "4b", 0.0183, 0.3614, 0.9884], ["Ba", "4b", 0.0235, 0.1454, 0.4871], ["In", "2a", 0.2398, 0, 0.7801], ["In", "2a", 0.3007, 0, 0.2261], ["In", "2a", 0.7503, 0, 0.3308], ["In", "2a", 0.8013, 0, 0.6852], ["In", "4b", 0.2585, 0.2526, 0.2419], ["In", "4b", 0.2576, 0.2527, 0.7441], ["O", "2a", 0.0053, 0, 0.8278], ["O", "2a", 0.365, 0, 0.9926], ["O", "2a", 0.5077, 0, 0.3554], ["O", "4b", 0.0074, 0.2412, 0.7469], ["O", "4b", 0.008, 0.2595, 0.2471], ["O", "4b", 0.2162, 0.1133, 0.2605], ["O", "4b", 0.2198, 0.3883, 0.7602], ["O", "4b", 0.2604, 0.2583, 0.4926], ["O", "4b", 0.2619, 0.243, 0.9933], ["O", "4b", 0.275, 0.1144, 0.702], ["O", "4b", 0.2832, 0.39, 0.2181]], "relaxed_in": "r²SCAN", "starting_structure": "a calculated one from the Materials Project"}, "ground_state": {"method": "r²SCAN", "program": "our DFT code", "energy_above_hull_meV_per_atom": 15, "magnetic_order": "none"}, "notes_on_the_results": {"notes": ["Charges from +1 to −1 were calculated, in a supercell of 105 atoms whose images lie 12.3 Å apart. There, at one mean-value k-point, away from Γ, VASP relaxed 13 defect structures with PBEsol, and then, with r²SCAN, the best at each charge that the defect held. A relaxation stops, often at its first step in the second functional, once it is predicted to gain under 4 meV more in the first or 8 meV in the second, and that gain is counted. One that runs out of steps may have up to 50 meV left. The size correction (after Kumagai and Oba) uses a static permittivity of 13.6 to 19.7 by axis. Of three sites it is on the one that is lowest at a charge of +1, by 0.02 and 0.20 eV in PBEsol. Its other charges were started only there, and on another site its levels may differ. Of the eleven sites that O has, only three were calculated.", "Aligned by the mean electrostatic potential, HSE06's valence-band top lies 0.45 eV below r²SCAN's, and its conduction-band bottom 0.21 eV above r²SCAN's, whose gap is 1.85 eV with the supercell's settings. Unless it is said below, a deep level stays put while those edges move, so its depth changes by that edge's shift.", "The formation energies and levels are from single points in our DFT code with r²SCAN, at the same k-point, on the structures that VASP relaxed: the perfect cell's and the defect's at charges of +1, 0 and −1. The elements' energies are our DFT code's too, as the chemical potentials are. The structures, the spins, the orbitals that decide which states count and the trapped electron's binding are VASP's. So are r²SCAN's own gap and band edges above.", "The level (+1/−1) is where those two charges cross, but the charge 0 may be stable between them, since the search for a trapped electron found only one that has at most a quarter of its orbital on any one atom, and whose depth this method can't give. Such a carrier can still be a small polaron that one atom shares with its neighbours. By r²SCAN or r²SCAN+rVV10, with the self-interaction taken out, most that we examined had over two thirds of their orbital on seven atoms. The charge of −1 may not be stable at all, since the state at a charge of 0 may lie lower.", "At a charge of +1, it has 2 In at 2.20 to 2.63 Å, where O had 2 In at 2.08 to 2.30 Å. At a charge of −1, it has 2 In at 2.21 to 2.47 Å, where O had 2 In at 2.08 to 2.30 Å, and lies 0.5 Å off the site.", "These energies put the crystal 15 meV per atom above its competing phases of other formulas, which is within the functional's error, so it is taken as level with them, which narrows the chemical potentials' range or fixes them.", "These further numbers aren't settled. A state at a charge of 0 isn't counted, since a carrier might trap itself more deeply. If it is counted, then by r²SCAN's own states, at +1, 0 and −1, the metastable (+1/0) lies 0.32 eV below the conduction-band bottom. At a charge of 0 the search for a trapped electron found one that is bound by 0.64 eV, but only 23% of it lies on its leading atom. The distortion that traps the electron costs 0.90 eV, so that its light would peak at 0.97 eV.", "F₂ and O₂ are taken as no richer than at 1000 K and 1 bar, and all else is at 0 K. With the Fermi level less than 1.02 eV above the valence-band top its energy is below zero, so it would form until it had pushed the Fermi level back.", "Only the nearest neighbours are listed, so longer bonds may be left out. HSE06 often makes so wide a gap too narrow, by a few tenths of an eV or, in the widest, by over 2 eV, so levels may lie further from one edge or both than is given, and one just inside the true gap may be missed. The edges' error also passes into the formation energies of charged states, and of those with a shallow or localised carrier."]}, "run_times": {"this_property": ["Our DFT code, r²SCAN single point, 5 runs: from 36 s (35 atoms, 16 k-points) to 4.1 min (105 atoms, 1 k-point, spin-polarised) on 4 vCPUs, summing to 11 min.", "Our DFT code, HSE06 single point with band energies (35 atoms, 3×3×3 k-mesh, bands at 3 k-points): 5.3 min on 32 vCPUs (AMD EPYC).", "Our DFT code, r²SCAN single point with band energies (35 atoms, 32 k-points, bands at 4 k-points): 23 s on 16 vCPUs (AMD EPYC).", "Our DFT code, r²SCAN DFPT Γ-point phonons, permittivity and Born charges with their ground state (35 atoms, 32 k-points, further k-points of its own for the field's response): 4.5 min on 16 vCPUs (AMD EPYC).", "pydefect, finite-size charge corrections, 18 runs: 2 to 6 s each on 4 vCPUs (AMD EPYC), summing to 49 s.", "Its runs, timed or not, include those on the perfect crystal, and any on an element, but not those behind its hull of competing phases."]}}